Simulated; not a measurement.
{"series": "Gases splitting across Sr–O in amorphous SrTiO₃", "what_changes": "the gas", "about": "These values are gathered from the members' own records, and the series may have further members that aren't given here. A pair of members is compared in the methods that have both. The methods disagree on it if two put it in opposite orders, each by more than any stated margin, and it's otherwise too close to tell if one is within that margin. Signs are counted likewise. A percentage is null where the mean size is within the margin. Agreement between methods doesn't show that they're right.", "quantities": [{"quantity": "the lowest top over the free gas, in eV", "methods_and_checks": ["Plane-wave PAW DFT in VASP 6.6.1, at Γ, in periodic amorphous cells with no surface, which a learned potential quenched or annealed and DFT relaxed. The learned potential PET-MAD searched the bonds, and r²SCAN+rVV10 repeated a few. The other methods are single points at its structures. A molecule H–Y splits across a bond M–X, to give M–Y and X–H. It reacts, with no second one to help it, and energies have no zero-point term. A top is a path's highest saddle, and its barrier counts from the lowest minimum found before it, inside the film. A lowest value is among the few bonds that DFT repeated, and a typical one is a mean over about three near the potential's median. Energies over the free gas include the strain of making room in a cell of fixed volume, which a surface would spare, and which can outweigh the bonds' own energies in a dense film or for a large molecule. At a metal, Y usually ends among several cations, of which M is only one and needn't be the nearest, so a film's different bonds can give much the same products. In a silicate X may have no second Si, so that the reaction there cuts no bridge between two Si. These reactions missed our thin check against measurements: the lowest energies of reaction were about 1.1 eV (530%) too low, the measured ones lay between our lowest and typical ones, and one of three orders was wrong. In small molecules all four functionals put such tops about 0.2 eV (15%) under CCSD(T)'s, so their agreement doesn't bound the error. A typical value is also unsure by about 0.2 eV (11 to 27%), from the choice of bonds. In films with a metal, a harder search moved values by up to 0.4 eV (about half their size), and a large molecule's typical ones by far more."], "members": [{"member": "H₂", "note": "M and X stay bonded.", "r²SCAN+rVV10": 0.27, "r²SCAN": 0.39, "rev-vdW-DF2": 0.38, "PBE0-D3(BJ)": 0.14}, {"member": "NH₃", "note": "M and X stay bonded.", "r²SCAN+rVV10": 0.17, "r²SCAN": 0.5, "rev-vdW-DF2": 0.35, "PBE0-D3(BJ)": 0.17}, {"member": "H₂O", "note": "M and X stay bonded.", "r²SCAN+rVV10": -1.09, "r²SCAN": -0.85, "rev-vdW-DF2": -0.9, "PBE0-D3(BJ)": -1.02}, {"member": "HF", "note": "Of the 6 bonds studied, the molecule falls apart with no barrier once it's put there at 4 and falls apart from a start with the bond already open at 2. The lowest start from which it falls apart lies about 1.1 eV under the free gas, in r²SCAN+rVV10."}, {"member": "HCl", "note": "Of the 6 bonds studied, the molecule falls apart from a start with the bond already open at 1, falls apart with no barrier once it's put there at 4 and splits at another bond first at 1. The lowest start from which it falls apart lies about 0.4 eV under the free gas, in r²SCAN+rVV10."}], "agreement": {"margin": 0.1, "all methods": {"on_each_member's_sign": {"agree": 3, "disagree": 0}, "on_each_pair's_order": {"agree": 2, "disagree": 0, "too_close_to_tell": 1}}, "r²SCAN against r²SCAN+rVV10": {"on_each_member's_sign": {"agree": 3, "disagree": 0}, "on_each_pair's_order": {"agree": 2, "disagree": 0, "too_close_to_tell": 1}, "mean_difference": 0.23, "mean_absolute_difference_as_percent_of_the_mean_size": 45.1, "mean_absolute_difference_in_changes_between_members_as_percent_of_their_mean_size": 15.4}, "rev-vdW-DF2 against r²SCAN+rVV10": {"on_each_member's_sign": {"agree": 3, "disagree": 0}, "on_each_pair's_order": {"agree": 2, "disagree": 0, "too_close_to_tell": 1}, "mean_difference": 0.16, "mean_absolute_difference_as_percent_of_the_mean_size": 31.4, "mean_absolute_difference_in_changes_between_members_as_percent_of_their_mean_size": 5.9}, "PBE0-D3(BJ) against r²SCAN+rVV10": {"on_each_member's_sign": {"agree": 3, "disagree": 0}, "on_each_pair's_order": {"agree": 2, "disagree": 0, "too_close_to_tell": 1}, "mean_difference": -0.02, "mean_absolute_difference_as_percent_of_the_mean_size": 13.1, "mean_absolute_difference_in_changes_between_members_as_percent_of_their_mean_size": 14.7}}}, {"quantity": "the barrier at the bond with the lowest top, in eV", "methods_and_checks": ["Plane-wave PAW DFT in VASP 6.6.1, at Γ, in periodic amorphous cells with no surface, which a learned potential quenched or annealed and DFT relaxed. The learned potential PET-MAD searched the bonds, and r²SCAN+rVV10 repeated a few. The other methods are single points at its structures. A molecule H–Y splits across a bond M–X, to give M–Y and X–H. It reacts, with no second one to help it, and energies have no zero-point term. A top is a path's highest saddle, and its barrier counts from the lowest minimum found before it, inside the film. A lowest value is among the few bonds that DFT repeated, and a typical one is a mean over about three near the potential's median. Energies over the free gas include the strain of making room in a cell of fixed volume, which a surface would spare, and which can outweigh the bonds' own energies in a dense film or for a large molecule. At a metal, Y usually ends among several cations, of which M is only one and needn't be the nearest, so a film's different bonds can give much the same products. In a silicate X may have no second Si, so that the reaction there cuts no bridge between two Si. These reactions missed our thin check against measurements: the lowest energies of reaction were about 1.1 eV (530%) too low, the measured ones lay between our lowest and typical ones, and one of three orders was wrong. In small molecules all four functionals put such tops about 0.2 eV (15%) under CCSD(T)'s, so their agreement doesn't bound the error. A typical value is also unsure by about 0.2 eV (11 to 27%), from the choice of bonds. In films with a metal, a harder search moved values by up to 0.4 eV (about half their size), and a large molecule's typical ones by far more."], "members": [{"member": "H₂", "note": "M and X stay bonded.", "r²SCAN+rVV10": 0.24, "r²SCAN": 0.25, "rev-vdW-DF2": 0.27, "PBE0-D3(BJ)": 0.22}, {"member": "NH₃", "note": "M and X stay bonded.", "r²SCAN+rVV10": 0.54, "r²SCAN": 0.54, "rev-vdW-DF2": 0.54, "PBE0-D3(BJ)": 0.53}, {"member": "H₂O", "note": "M and X stay bonded.", "r²SCAN+rVV10": 0.03, "r²SCAN": 0.03, "rev-vdW-DF2": 0.04, "PBE0-D3(BJ)": 0.03}, {"member": "HF", "note": "Of the 6 bonds studied, the molecule falls apart with no barrier once it's put there at 4 and falls apart from a start with the bond already open at 2."}, {"member": "HCl", "note": "Of the 6 bonds studied, the molecule falls apart from a start with the bond already open at 1, falls apart with no barrier once it's put there at 4 and splits at another bond first at 1."}], "agreement": {"margin": 0.1, "all methods": {"on_each_member's_sign": {"agree": 2, "disagree": 0, "too_close_to_tell": 1}, "on_each_pair's_order": {"agree": 3, "disagree": 0}}, "r²SCAN against r²SCAN+rVV10": {"on_each_member's_sign": {"agree": 2, "disagree": 0, "too_close_to_tell": 1}, "on_each_pair's_order": {"agree": 3, "disagree": 0}, "mean_difference": 0.00333, "mean_absolute_difference_as_percent_of_the_mean_size": 1.2, "mean_absolute_difference_in_changes_between_members_as_percent_of_their_mean_size": 2.0}, "rev-vdW-DF2 against r²SCAN+rVV10": {"on_each_member's_sign": {"agree": 2, "disagree": 0, "too_close_to_tell": 1}, "on_each_pair's_order": {"agree": 3, "disagree": 0}, "mean_difference": 0.0133, "mean_absolute_difference_as_percent_of_the_mean_size": 4.9, "mean_absolute_difference_in_changes_between_members_as_percent_of_their_mean_size": 5.9}, "PBE0-D3(BJ) against r²SCAN+rVV10": {"on_each_member's_sign": {"agree": 2, "disagree": 0, "too_close_to_tell": 1}, "on_each_pair's_order": {"agree": 3, "disagree": 0}, "mean_difference": -0.01, "mean_absolute_difference_as_percent_of_the_mean_size": 3.7, "mean_absolute_difference_in_changes_between_members_as_percent_of_their_mean_size": 3.9}}}, {"quantity": "the lowest energy of reaction, in eV", "methods_and_checks": ["Plane-wave PAW DFT in VASP 6.6.1, at Γ, in periodic amorphous cells with no surface, which a learned potential quenched or annealed and DFT relaxed. The learned potential PET-MAD searched the bonds, and r²SCAN+rVV10 repeated a few. The other methods are single points at its structures. A molecule H–Y splits across a bond M–X, to give M–Y and X–H. It reacts, with no second one to help it, and energies have no zero-point term. A top is a path's highest saddle, and its barrier counts from the lowest minimum found before it, inside the film. A lowest value is among the few bonds that DFT repeated, and a typical one is a mean over about three near the potential's median. Energies over the free gas include the strain of making room in a cell of fixed volume, which a surface would spare, and which can outweigh the bonds' own energies in a dense film or for a large molecule. At a metal, Y usually ends among several cations, of which M is only one and needn't be the nearest, so a film's different bonds can give much the same products. In a silicate X may have no second Si, so that the reaction there cuts no bridge between two Si. These reactions missed our thin check against measurements: the lowest energies of reaction were about 1.1 eV (530%) too low, the measured ones lay between our lowest and typical ones, and one of three orders was wrong. In small molecules all four functionals put such tops about 0.2 eV (15%) under CCSD(T)'s, so their agreement doesn't bound the error. A typical value is also unsure by about 0.2 eV (11 to 27%), from the choice of bonds. In films with a metal, a harder search moved values by up to 0.4 eV (about half their size), and a large molecule's typical ones by far more."], "members": [{"member": "H₂", "note": "H₂ might instead reduce the cations, with both H on O, which wasn't searched, and may end far lower. M and X stay bonded.", "r²SCAN+rVV10": 0.08, "r²SCAN": 0.21, "rev-vdW-DF2": 0.22, "PBE0-D3(BJ)": -0.14}, {"member": "NH₃", "note": "M and X stay bonded.", "r²SCAN+rVV10": -0.15, "r²SCAN": 0.19, "rev-vdW-DF2": 0.08, "PBE0-D3(BJ)": -0.12}, {"member": "H₂O", "note": "M and X stay bonded.", "r²SCAN+rVV10": -1.18, "r²SCAN": -0.95, "rev-vdW-DF2": -0.91, "PBE0-D3(BJ)": -1.26}, {"member": "HF", "note": "M and X stay bonded.", "r²SCAN+rVV10": -2.17, "r²SCAN": -2.01, "rev-vdW-DF2": -1.89, "PBE0-D3(BJ)": -2.16}, {"member": "HCl", "note": "M and X stay bonded.", "r²SCAN+rVV10": -2.09, "r²SCAN": -1.73, "rev-vdW-DF2": -1.77, "PBE0-D3(BJ)": -2.13}], "agreement": {"margin": 0.1, "all methods": {"on_each_member's_sign": {"agree": 3, "disagree": 2}, "on_each_pair's_order": {"agree": 8, "disagree": 0, "too_close_to_tell": 2}}, "r²SCAN against r²SCAN+rVV10": {"on_each_member's_sign": {"agree": 3, "disagree": 1, "too_close_to_tell": 1}, "on_each_pair's_order": {"agree": 8, "disagree": 0, "too_close_to_tell": 2}, "mean_difference": 0.244, "mean_absolute_difference_as_percent_of_the_mean_size": 21.5, "mean_absolute_difference_in_changes_between_members_as_percent_of_their_mean_size": 9.9}, "rev-vdW-DF2 against r²SCAN+rVV10": {"on_each_member's_sign": {"agree": 3, "disagree": 0, "too_close_to_tell": 2}, "on_each_pair's_order": {"agree": 9, "disagree": 0, "too_close_to_tell": 1}, "mean_difference": 0.248, "mean_absolute_difference_as_percent_of_the_mean_size": 21.9, "mean_absolute_difference_in_changes_between_members_as_percent_of_their_mean_size": 6.4}, "PBE0-D3(BJ) against r²SCAN+rVV10": {"on_each_member's_sign": {"agree": 4, "disagree": 0, "too_close_to_tell": 1}, "on_each_pair's_order": {"agree": 8, "disagree": 0, "too_close_to_tell": 2}, "mean_difference": -0.06, "mean_absolute_difference_as_percent_of_the_mean_size": 6.7, "mean_absolute_difference_in_changes_between_members_as_percent_of_their_mean_size": 9.2}}}, {"quantity": "a typical top over the free gas, in eV", "methods_and_checks": ["Plane-wave PAW DFT in VASP 6.6.1, at Γ, in periodic amorphous cells with no surface, which a learned potential quenched or annealed and DFT relaxed. The learned potential PET-MAD searched the bonds, and r²SCAN+rVV10 repeated a few. The other methods are single points at its structures. A molecule H–Y splits across a bond M–X, to give M–Y and X–H. It reacts, with no second one to help it, and energies have no zero-point term. A top is a path's highest saddle, and its barrier counts from the lowest minimum found before it, inside the film. A lowest value is among the few bonds that DFT repeated, and a typical one is a mean over about three near the potential's median. Energies over the free gas include the strain of making room in a cell of fixed volume, which a surface would spare, and which can outweigh the bonds' own energies in a dense film or for a large molecule. At a metal, Y usually ends among several cations, of which M is only one and needn't be the nearest, so a film's different bonds can give much the same products. In a silicate X may have no second Si, so that the reaction there cuts no bridge between two Si. These reactions missed our thin check against measurements: the lowest energies of reaction were about 1.1 eV (530%) too low, the measured ones lay between our lowest and typical ones, and one of three orders was wrong. In small molecules all four functionals put such tops about 0.2 eV (15%) under CCSD(T)'s, so their agreement doesn't bound the error. A typical value is also unsure by about 0.2 eV (11 to 27%), from the choice of bonds. In films with a metal, a harder search moved values by up to 0.4 eV (about half their size), and a large molecule's typical ones by far more."], "members": [{"member": "H₂", "note": "It's over 3 bonds. The potential found a path of this reaction's own at only 14 of 24 random bonds. M and X stay bonded at 3 of them.", "r²SCAN+rVV10": 1.65, "r²SCAN": 1.77, "rev-vdW-DF2": 1.75, "PBE0-D3(BJ)": 1.53}, {"member": "NH₃", "note": "It's over 3 bonds. M and X stay bonded at 2 of them.", "r²SCAN+rVV10": 1.63, "r²SCAN": 1.95, "rev-vdW-DF2": 1.78, "PBE0-D3(BJ)": 1.6}, {"member": "H₂O", "note": "It's over 3 bonds. M and X stay bonded at 2 of them. A doubt at one of them: The path's own end is only 0.00 eV under its top, so the way on to the products' lowest form may pass higher.", "r²SCAN+rVV10": 0.09, "r²SCAN": 0.33, "rev-vdW-DF2": 0.31, "PBE0-D3(BJ)": 0.15}, {"member": "HF", "note": "Of the 3 typical bonds studied, the molecule falls apart with no barrier once it's put there at 1 and falls apart from a start with the bond already open at 2."}, {"member": "HCl", "note": "Of the 3 typical bonds studied, the molecule falls apart from a start with the bond already open at 1 and falls apart with no barrier once it's put there at 2."}], "agreement": {"margin": 0.1, "all methods": {"on_each_member's_sign": {"agree": 2, "disagree": 0, "too_close_to_tell": 1}, "on_each_pair's_order": {"agree": 2, "disagree": 0, "too_close_to_tell": 1}}, "r²SCAN against r²SCAN+rVV10": {"on_each_member's_sign": {"agree": 2, "disagree": 0, "too_close_to_tell": 1}, "on_each_pair's_order": {"agree": 2, "disagree": 0, "too_close_to_tell": 1}, "mean_difference": 0.227, "mean_absolute_difference_as_percent_of_the_mean_size": 20.2, "mean_absolute_difference_in_changes_between_members_as_percent_of_their_mean_size": 12.8}, "rev-vdW-DF2 against r²SCAN+rVV10": {"on_each_member's_sign": {"agree": 2, "disagree": 0, "too_close_to_tell": 1}, "on_each_pair's_order": {"agree": 2, "disagree": 0, "too_close_to_tell": 1}, "mean_difference": 0.157, "mean_absolute_difference_as_percent_of_the_mean_size": 13.9, "mean_absolute_difference_in_changes_between_members_as_percent_of_their_mean_size": 7.7}, "PBE0-D3(BJ) against r²SCAN+rVV10": {"on_each_member's_sign": {"agree": 2, "disagree": 0, "too_close_to_tell": 1}, "on_each_pair's_order": {"agree": 2, "disagree": 0, "too_close_to_tell": 1}, "mean_difference": -0.03, "mean_absolute_difference_as_percent_of_the_mean_size": 6.2, "mean_absolute_difference_in_changes_between_members_as_percent_of_their_mean_size": 11.5}}}, {"quantity": "a typical energy of reaction, in eV", "methods_and_checks": ["Plane-wave PAW DFT in VASP 6.6.1, at Γ, in periodic amorphous cells with no surface, which a learned potential quenched or annealed and DFT relaxed. The learned potential PET-MAD searched the bonds, and r²SCAN+rVV10 repeated a few. The other methods are single points at its structures. A molecule H–Y splits across a bond M–X, to give M–Y and X–H. It reacts, with no second one to help it, and energies have no zero-point term. A top is a path's highest saddle, and its barrier counts from the lowest minimum found before it, inside the film. A lowest value is among the few bonds that DFT repeated, and a typical one is a mean over about three near the potential's median. Energies over the free gas include the strain of making room in a cell of fixed volume, which a surface would spare, and which can outweigh the bonds' own energies in a dense film or for a large molecule. At a metal, Y usually ends among several cations, of which M is only one and needn't be the nearest, so a film's different bonds can give much the same products. In a silicate X may have no second Si, so that the reaction there cuts no bridge between two Si. These reactions missed our thin check against measurements: the lowest energies of reaction were about 1.1 eV (530%) too low, the measured ones lay between our lowest and typical ones, and one of three orders was wrong. In small molecules all four functionals put such tops about 0.2 eV (15%) under CCSD(T)'s, so their agreement doesn't bound the error. A typical value is also unsure by about 0.2 eV (11 to 27%), from the choice of bonds. In films with a metal, a harder search moved values by up to 0.4 eV (about half their size), and a large molecule's typical ones by far more."], "members": [{"member": "H₂", "note": "It's over 3 bonds. The potential found a path of this reaction's own at only 14 of 24 random bonds. M and X stay bonded at 3 of them.", "r²SCAN+rVV10": 1.2, "r²SCAN": 1.32, "rev-vdW-DF2": 1.3, "PBE0-D3(BJ)": 1.05}, {"member": "NH₃", "note": "It's over 3 bonds. M and X stay bonded at 2 of them.", "r²SCAN+rVV10": 1.2, "r²SCAN": 1.52, "rev-vdW-DF2": 1.37, "PBE0-D3(BJ)": 1.16}, {"member": "H₂O", "note": "It's over 3 bonds. M and X stay bonded at 2 of them.", "r²SCAN+rVV10": -0.18, "r²SCAN": 0.06, "rev-vdW-DF2": 0.07, "PBE0-D3(BJ)": -0.09}, {"member": "HF", "note": "It's over 3 bonds. M and X stay bonded at 1 of them.", "r²SCAN+rVV10": -1.01, "r²SCAN": -0.83, "rev-vdW-DF2": -0.74, "PBE0-D3(BJ)": -0.85}, {"member": "HCl", "note": "It's over 3 bonds. M and X stay bonded at 2 of them. A doubt at one of them: With the gas taken from the path's start, the film relaxes to a form 0.81 eV over its first, so energies over the bare film may be too high by as much.", "r²SCAN+rVV10": -0.41, "r²SCAN": -0.06, "rev-vdW-DF2": -0.16, "PBE0-D3(BJ)": -0.47}], "agreement": {"margin": 0.1, "all methods": {"on_each_member's_sign": {"agree": 3, "disagree": 0, "too_close_to_tell": 2}, "on_each_pair's_order": {"agree": 9, "disagree": 0, "too_close_to_tell": 1}}, "r²SCAN against r²SCAN+rVV10": {"on_each_member's_sign": {"agree": 3, "disagree": 0, "too_close_to_tell": 2}, "on_each_pair's_order": {"agree": 9, "disagree": 0, "too_close_to_tell": 1}, "mean_difference": 0.242, "mean_absolute_difference_as_percent_of_the_mean_size": 30.3, "mean_absolute_difference_in_changes_between_members_as_percent_of_their_mean_size": 10.0}, "rev-vdW-DF2 against r²SCAN+rVV10": {"on_each_member's_sign": {"agree": 4, "disagree": 0, "too_close_to_tell": 1}, "on_each_pair's_order": {"agree": 9, "disagree": 0, "too_close_to_tell": 1}, "mean_difference": 0.208, "mean_absolute_difference_as_percent_of_the_mean_size": 26.0, "mean_absolute_difference_in_changes_between_members_as_percent_of_their_mean_size": 7.0}, "PBE0-D3(BJ) against r²SCAN+rVV10": {"on_each_member's_sign": {"agree": 4, "disagree": 0, "too_close_to_tell": 1}, "on_each_pair's_order": {"agree": 9, "disagree": 0, "too_close_to_tell": 1}, "mean_difference": 0.0, "mean_absolute_difference_as_percent_of_the_mean_size": 12.5, "mean_absolute_difference_in_changes_between_members_as_percent_of_their_mean_size": 12.8}}}]}